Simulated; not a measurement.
{"formula": "Ca2Ir2InAl3", "space_group": "Cm", "property": "plasma frequency and Fermi velocity", "method": {"name": "r²SCAN", "program": "The DFT code and BoltzTraP2 26.3.1", "known_error": "In our tests on 28 metals, its plasma frequencies missed the measured ones by 13% in the median and were mostly too high, most of all in the magnets Fe and FeSn, at 1.7 and 2.6 times the measured."}, "notes": ["BoltzTraP2 interpolated the bands from 2576 irreducible k-points. The sums over the Fermi surface are at 300 K, without spin–orbit coupling. The plasma frequency is Drude's, unscreened. All electrons are taken to have one mean free path λ, which isn't calculated. Correlations that make electrons heavier are left out."], "structure": {"cell": {"a": 10.646, "b": 4.207, "c": 7.351, "beta": 90.2}, "sites": [["Ca", "2a", 0, 0, 0], ["Ca", "2a", 0.117, 0, 0.4883], ["Ir", "2a", 0.2693, 0, 0.9893], ["Ir", "2a", 0.8347, 0, 0.4733], ["In", "2a", 0.416, 0, 0.6865], ["Al", "2a", 0.3754, 0, 0.2943], ["Al", "2a", 0.7275, 0, 0.1712], ["Al", "2a", 0.7274, 0, 0.7932]], "relaxed_in": "r²SCAN", "starting_structure": "a calculated one from the Open Quantum Materials Database"}, "values": {"plasma_frequency_eV": 4.42, "rms_fermi_velocity_1e5_m_per_s": 5.81, "resistivity_times_mean_free_path_1e-16_ohm_m2": 15.5, "lowest_plasma_frequency_eV": 2.47, "highest_plasma_frequency_eV": 5.18, "resistivity_times_mean_free_path_along_best_axis_1e-16_ohm_m2": 11.7, "resistivity_times_mean_free_path_along_worst_axis_1e-16_ohm_m2": 39.9}, "ground_state": {"method": "r²SCAN", "program": "dft", "energy_above_hull_meV_per_atom": 101, "magnetic_order": "none"}, "notes_on_the_results": {"notes": ["The plasma frequency is 5.18 eV at 3° from the normal to the ab plane, 5.07 along b and 2.47 at 3° from a, with a root mean square of 4.42. On their own k-mesh, these sums have 0.46 states per eV and atom at the Fermi level.", "The resistivity times λ is 11.7 × 10⁻¹⁶ Ω m² along b, 12.0 at 4° from the normal to the ab plane and 39.9 at 4° from a, with a harmonic mean of 15.5."]}, "run_times": {"this_property": ["r²SCAN single point with band energies, 8 runs (8 atoms, 288 k-points): from 18 s (bands at 320 k-points) to 77 s (bands at 896 k-points) on 16 vCPUs (Intel Xeon), summing to 5.1 min.", "BoltzTraP2, band interpolation and Boltzmann transport, 4 runs (8 atoms, 6 bands): from 5 s (148 irreducible k-points) to 33 s (2,576 irreducible k-points) on 4 vCPUs (AMD EPYC), summing to 52 s.", "Together these used 85 vCPU-minutes."]}}